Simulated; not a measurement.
{"formula": "Ti5AlSn2", "space_group": "I4/mcm", "property": "electric field gradients and quadrupole couplings", "method": {"name": "r²SCAN", "program": "dft", "known_error": "In our tests on 74 crystals, none a known magnet or with a U, 83 quadrupole couplings lay typically 10% from the measured ones, but small ones can be far off, and in four salts with nearly degenerate d orbitals Fe's Mössbauer splittings were mostly 1.6 to 3 times too large."}, "notes": ["The gradients are for atoms at rest. Vzz is the tensor's principal value of largest size. A coupling is the size of eQVzz/h, for the isotope's tabulated quadrupole moment Q (Stone, IAEA, INDC(NDS)-0833, 2021). A site's number counts its element's sites in the structure's order.", "Spin–orbit coupling is left out, which can move the gradients at and beside Sn. In our tests it moved some heavy elements' by next to nothing, and Bi's in Bi₂Se₃ by over half.", "The gradients are those of the magnetic state, whose order, uneven filling of the orbitals or slight distortion can give a site a gradient or an asymmetry that the structure's symmetry forbids. Where it makes a site's atoms differ, the largest is given. An NQR line leaves out the hyperfine field of that order, which would split it.", "The remaining notes are on the crystal's structure and ground state.", "r²SCAN can give a metal moments that are too large, or that the real one lacks, and can choose the wrong order."], "caution": "Some of these results are doubtful; see the notes after them.", "structure": {"cell": {"a": 10.602, "c": 5.148}, "sites": [["Ti", "4b", 0, 0.5, 0.25], ["Ti", "16k", 0.0746, 0.2182, 0], ["Al", "4a", 0, 0, 0.25], ["Sn", "8h", 0.1646, 0.6646, 0]], "relaxed_in": "r²SCAN", "starting_structure": "a guess, made by putting other elements into another crystal's structure, and relaxing or resizing it with learned potentials"}, "values": {"sites": {"Ti1": {"Vzz_1e21_V_per_m2": 0.05, "asymmetry": 0.0, "isotope": "49Ti", "quadrupole_coupling_size_MHz": 0.283, "highest_NQR_line_MHz": 0.061}, "Ti2": {"Vzz_1e21_V_per_m2": -0.97, "asymmetry": 0.78, "isotope": "49Ti", "quadrupole_coupling_size_MHz": 5.79, "highest_NQR_line_MHz": 1.16}, "Al": {"Vzz_1e21_V_per_m2": 0.59, "asymmetry": 0.0, "Vzz_axis": "along c (towards a neighbouring Al)", "isotope": "27Al", "quadrupole_coupling_size_MHz": 2.09, "highest_NQR_line_MHz": 0.628}, "Sn": {"Vzz_1e21_V_per_m2": 8.93, "asymmetry": 0.76}}}, "ground_state": {"method": "r²SCAN", "program": "dft", "energy_above_hull_meV_per_atom": 0, "magnetic_order": "antiferromagnetic", "kind_of_order_is_decided_in_this_method": false}, "notes_on_the_results": {"notes": ["By Löwdin's projections, Al's p orbital along the axis of Vzz holds 0.79 electrons, and the two across it 0.97 each on average. These counts move charge from anions to cations, so they compare only between sites with like neighbours, and to about 0.03 electron. In our tests an imbalance of under 0.2 electron followed the gradient poorly.", "At Ti1, Ti2 and Sn, a coarser mesh of k-points may change the gradient by up to a quarter, or by 0.04 × 10²¹ V/m² where it is small.", "The remaining notes are on the crystal's structure and ground state.", "The magnetic order is undecided, since the lowest states are too close to rank with confidence."]}, "run_times": {"this_property": ["r²SCAN single point with electric field gradients, 2 runs (32 atoms, spin-polarised): 47 s (90 k-points) and 74 s (180 k-points) on 16 vCPUs (AMD EPYC).", "r²SCAN single point (32 atoms, 160 k-points, spin-polarised): 87 s on 16 vCPUs (AMD EPYC).", "Together these used 55 vCPU-minutes."]}}